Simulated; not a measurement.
{"formula": "RuBiAsO", "space_group": "P4/nmm", "property": "orbital make-up of the electronic states", "method": {"name": "r²SCAN, with Löwdin's projections of the states", "program": "our DFT code", "known_error": "In our tests on 61 crystals, our DFT code and VASP agreed within 0.05 eV on a centre and 1 point on a share nine times in ten, but another choice of orbitals often changes a share by 10 to 60% of itself, and typically moves a centre by 0.1 eV, or by 0.3 for an early metal's d and 0.7 for a metal's p."}, "notes": ["Our DFT code projects the states on free atoms' orbitals, made orthogonal by Löwdin's method, and our own script averages over energy, so counts and shares are approximate.", "A shell's centre is the mean energy of the middle 80% of its filled states, over all its element's atoms, and its marks are the means around their 10% and 90% points. Its count includes its share of the bonds, so a formally empty shell has one too.", "What a shell has below the lowest energy that is counted, as in the 2s bands of N, O and F, is left out, so its count can be short.", "Energies are from the Fermi level, and states are counted down to −12 eV, or −17 for Bi 6s and As 4s. A shell may have gaps between its marks, so its centre is a mean and needn't be a level. Weight in a distant band can pull a mark far out, and the centre too.", "Densities of states are of both spins, and are converged to about 5%, except beside narrow peaks and in dips. Those at the Fermi level are averaged over about 0.1 eV, so beside a steep edge they take in its tail.", "The rest of the states lies in shells that aren't named, such as most elements' outer s, or in no orbital, as between the atoms. Most metals' empty p shells aren't projected on, so their neighbours' counts and shares take in part of that weight.", "These states are calculated without spin–orbit coupling, which would split Bi 6p."], "structure": {"origin_choice": 2, "cell": {"a": 4.078, "c": 8.46}, "sites": [["Ru", "2a", 0.75, 0.25, 0], ["Bi", "2c", 0.25, 0.25, 0.3602], ["As", "2c", 0.25, 0.25, 0.8478], ["O", "2b", 0.75, 0.25, 0.5]], "relaxed_in": "r²SCAN", "starting_structure": "a calculated one from the Open Quantum Materials Database"}, "values": {"filled_shells": {"Ru 4d": {"electrons_per_atom": 7.5, "centre_eV": -2.28, "lower_mark_eV": -5.0, "upper_mark_eV": -0.5}, "Bi 6s": {"electrons_per_atom": 1.8, "centre_eV": -10.65, "lower_mark_eV": -12.4, "upper_mark_eV": -3.3}, "Bi 6p": {"electrons_per_atom": 1.6, "centre_eV": -5.21, "lower_mark_eV": -7.0, "upper_mark_eV": -1.8}, "As 4s": {"electrons_per_atom": 1.6, "centre_eV": -11.49, "lower_mark_eV": -12.5, "upper_mark_eV": -6.3}, "As 4p": {"electrons_per_atom": 3.4, "centre_eV": -3.79, "lower_mark_eV": -5.8, "upper_mark_eV": -1.4}, "O 2p": {"electrons_per_atom": 4.8, "centre_eV": -4.74, "lower_mark_eV": -7.0, "upper_mark_eV": -2.9}}, "states_at_the_fermi_level_per_eV_per_atom": 0.31, "mean_states_per_eV_per_atom_in_ranges_from_the_fermi_level": {"−1.5 to 0 eV": 0.68, "−0.3 to 0 eV": 0.34, "0 to 0.3 eV": 0.22, "0 to 1.5 eV": 0.3}, "shares_at_the_fermi_level_percent": {"Ru 4d": 67, "As 4p": 15, "Bi 6p": 8, "O 2p": 3, "As 4s": 2, "the rest": 5}, "states_at_the_fermi_level_per_eV_per_atom_of_its_element": {"Ru 4d": 0.84, "Bi 6s": 0.005, "Bi 6p": 0.099, "As 4s": 0.021, "As 4p": 0.19, "O 2p": 0.039}}, "ground_state": {"method": "r²SCAN", "program": "our DFT code", "energy_above_hull_meV_per_atom": 125, "magnetic_order": "none"}, "notes_on_the_results": {"notes": ["Within 1.5 eV of the Fermi level the density of states, per eV and atom and averaged over about 0.1 eV, is highest (1.06) at −0.95 eV. It stays above half of that from −1.53 to −0.43 eV, which reaches beyond those 1.5 eV. Within 1.5 eV of the Fermi level it is lowest (0.11) at +0.40 eV."]}, "run_times": {"this_property": ["Our DFT code, r²SCAN single point with density of states (8 atoms, 405 k-points, 2,048-point k-mesh for the density of states): 7 s on 16 vCPUs (AMD EPYC)."]}}